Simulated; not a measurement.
{"formula": "TaNi2Pt", "space_group": "I-4m2", "property": "orbital make-up of the electronic states", "method": {"name": "r²SCAN, with Löwdin's projections of the states", "program": "our DFT code", "known_error": "In our tests on 61 crystals, our DFT code and VASP agreed within 0.05 eV on a centre and 1 point on a share nine times in ten, but another choice of orbitals often changes a share by 10 to 60% of itself, and typically moves a centre by 0.1 eV, or by 0.3 for an early metal's d and 0.7 for a metal's p."}, "notes": ["Our DFT code projects the states on free atoms' orbitals, made orthogonal by Löwdin's method, and our own script averages over energy, so counts and shares are approximate.", "A shell's centre is the mean energy of the middle 80% of its filled states, over all its element's atoms, and its marks are the means around their 10% and 90% points. Its count includes its share of the bonds, so a formally empty shell has one too.", "Energies are from the Fermi level, and states are counted down to −12 eV, or −17 for Ta 5d. A shell may have gaps between its marks, so its centre is a mean and needn't be a level. Weight in a distant band can pull a mark far out, and the centre too.", "Densities of states are of both spins, and are converged to about 5%, except beside narrow peaks and in dips. Those at the Fermi level are averaged over about 0.1 eV, so beside a steep edge they take in its tail.", "The rest of the states lies in shells that aren't named, such as most elements' outer s, or in no orbital, as between the atoms. Most metals' empty p shells aren't projected on, so their neighbours' counts and shares take in part of that weight.", "These states are calculated without spin–orbit coupling, which would split Pt 5d and Ta 5d."], "structure": {"cell": {"a": 3.705, "c": 7.745}, "sites": [["Ta", "2a", 0, 0, 0], ["Ni", "2b", 0, 0, 0.5], ["Ni", "2c", 0, 0.5, 0.25], ["Pt", "2d", 0, 0.5, 0.75]], "relaxed_in": "r²SCAN", "starting_structure": "a calculated one from the Alexandria database"}, "values": {"filled_shells": {"Ta 5d": {"electrons_per_atom": 4.0, "centre_eV": -3.51, "lower_mark_eV": -6.0, "upper_mark_eV": -1.0}, "Ni 3d": {"electrons_per_atom": 8.8, "centre_eV": -1.97, "lower_mark_eV": -4.0, "upper_mark_eV": -0.7}, "Pt 5d": {"electrons_per_atom": 8.9, "centre_eV": -4.46, "lower_mark_eV": -6.0, "upper_mark_eV": -1.6}}, "states_at_the_fermi_level_per_eV_per_atom": 0.41, "mean_states_per_eV_per_atom_in_ranges_from_the_fermi_level": {"−1.5 to 0 eV": 1.26, "−0.3 to 0 eV": 0.48, "0 to 0.3 eV": 0.34, "0 to 1.5 eV": 0.56}, "shares_at_the_fermi_level_percent": {"Ni 3d": 47, "Ta 5d": 26, "Pt 5d": 11, "the rest": 17}, "states_at_the_fermi_level_per_eV_per_atom_of_its_element": {"Ta 5d": 0.43, "Ni 3d": 0.38, "Pt 5d": 0.17}}, "ground_state": {"method": "r²SCAN", "program": "our DFT code", "energy_above_hull_meV_per_atom": 0, "magnetic_order": "none"}, "notes_on_the_results": {"notes": ["Within 1.5 eV of the Fermi level the density of states, per eV and atom and averaged over about 0.1 eV, is highest (2.08) at the lower end of that range. Within 1.5 eV of the Fermi level it is lowest (0.31) at +0.30 eV."]}, "run_times": {"this_property": ["Our DFT code, r²SCAN single point with density of states (4 atoms, 11×11×11 k-mesh, 20×20×20 k-mesh for the density of states): 29 s on 4 vCPUs (AMD EPYC)."]}}